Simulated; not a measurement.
{"material": "amorphous Ge₂₁In₂₀P₁₂Se₄₇", "family": "selector and phase-change alloys", "design": {"base": "Se", "second": "P", "second_percent": 12, "third": "In", "third_percent": 20, "fourth": "Ge", "fourth_percent": 21}, "nominal_atomic_percent": {"Ge": 21.0, "In": 20.0, "P": 12.0, "Se": 47.0}, "method": "One cell of this glass, which learned potentials quenched from the melt and DFT then relaxed. One cell's values scatter about the glass's. The melts were cooled under a load, which was chosen to bring six trial glasses near their measured densities. So fast a quench leaves more disorder than a real glass has, and the composition may really crystallise or unmix. VASP then calculated the cells in r²SCAN+rVV10 at one k-point, without spin. A cell counts as relaxed if no force is over 0.15 eV/Å. A learned potential proposes how the ions follow a strain or a field, and directions in which it slides are pinned. That can leave one cell's modulus a fifth too high. The moduli are Voigt's averages, an upper bound. Neighbours are counted within 0.4 Å of the sum of their covalent radii but not across four-membered rings, and their means are over the atoms. The mean bond length averages each kind of bond's median. The formation energy is from the elements' crystals and molecules, whose runs had their own cutoff and k-meshes, with no correction. The electrons' responses are plain r²SCAN's. The spectrum is of independent electrons on a finer mesh, with the empty bands raised by HSE06's shift. Tauc's line is fitted where α is 100,000 to 400,000 per cm. The index is at 1550 nm, from that spectrum alone. The index leaves out the defects' absorption, below the Tauc gap or under 0.25 eV in r²SCAN. A nearly gapless cell's index can be a fifth from the others'.", "check_against_measurements": {"summary": "Against measurements on chalcogenide films and glasses, this method's mean error, and its root-mean-square error in a change, were: density 3% low and 4% (32 cases, and 1 with no value); Young's modulus 14% low and 20% (32 cases); index 7% high and 11% (18 cases); dielectric constant κ 4% high and 24% (8 cases, and 2 with no value); Tauc gap 22% low and 29% (27 cases). Over amorphous materials of all sorts, they were 1% high and 2% for 50 bond lengths, and 1% high and 13% for 53 coordination numbers. Between like materials the Tauc gap did no better than predicting no change. There were too few cases to judge dielectric constant κ. No formation energy or thermal conductivity was compared.", "properties": {"density": {"bar": "met", "least_change_taken_as_resolved": "10%"}, "Young's modulus": {"bar": "missed, with an error in a change of 20%, against a bar of 13% and 44% for predicting no change", "least_change_taken_as_resolved": "22%"}, "refractive index": {"bar": "missed, with an error in a change of 11%, against a bar of 3.5% and 22% for predicting no change", "least_change_taken_as_resolved": "13%"}, "mean bond length": {"bar": "missed, with an error in a change of 2.7% among films, against a bar of 2% and 22% for predicting no change", "least_change_taken_as_resolved": "4%"}, "mean coordination number": {"bar": "missed, with an error in a change of 13% (15% among films), against a bar of 10% and 69% for predicting no change", "least_change_taken_as_resolved": "17%"}}, "failed": {"Tauc gap, between like materials": "an error in a change of 29%, against a bar of 9% and 24% for predicting no change"}}, "atoms_in_the_cell": {"Ge": 21, "In": 20, "P": 12, "Se": 47}, "density_g_per_cm3": 4.951, "youngs_modulus_gpa": 33.758, "mean_coordination": 3.44, "mean_bond_length_angstrom": 2.57, "formation_energy_ev_per_atom": -0.319, "static_dielectric_constant": 18.47, "refractive_index": 3.187, "tauc_gap_ev": 1.23, "bulk_modulus_gpa": 25.061, "shear_modulus_gpa": 13.233, "electronic_dielectric_constant": 9.175, "hse06_gap_between_levels_at_gamma_ev": 1.021, "failures": [], "structure_from_the_learned_potential": {"cubic_cell_side_angstrom": 13.791, "positions_angstrom": {"Ge": [[10.002, 10.048, 0.251], [4.902, 7.034, 7.221], [3.275, 6.627, 1.964], [13.146, 7.362, 2.843], [0.108, 9.915, 11.35], [4.723, 9.561, 8.332], [0.252, 2.881, 3.297], [1.549, 1.449, 7.611], [1.265, 12.172, 11.81], [3.621, 6.375, 4.392], [11.875, 2.924, 9.056], [5.978, 12.634, 9.581], [0.387, 6.633, 5.081], [0.693, 9.624, 2.571], [7.079, 5.274, 0.142], [11.999, 2.543, 12.75], [3.828, 12.604, 1.482], [8.352, 5.036, 7.416], [4.833, 10.501, 12.358], [5.694, 5.567, 10.489], [4.703, 5.065, 0.735]], "In": [[8.489, 11.159, 6.641], [0.699, 6.909, 8.682], [11.742, 9.685, 7.829], [0.774, 12.897, 3.837], [12.073, 13.551, 6.81], [0.454, 0.313, 13.57], [4.81, 12.824, 5.858], [3.13, 12.627, 9.83], [7.258, 4.592, 3.935], [5.279, 2.506, 8.179], [1.107, 5.371, 12.72], [6.231, 1.393, 1.324], [10.552, 3.266, 5.169], [10.034, 4.03, 1.637], [8.98, 3.901, 11.204], [7.581, 12.317, 3.344], [11.088, 10.914, 4.149], [6.728, 12.292, 13.022], [9.544, 11.122, 10.861], [11.896, 8.215, 11.597]], "P": [[3.388, 7.886, 11.476], [3.643, 9.832, 10.441], [4.904, 8.256, 13.121], [1.168, 4.274, 5.319], [2.081, 4.727, 8.637], [3.362, 4.203, 5.298], [3.911, 8.741, 1.225], [2.011, 9.506, 0.451], [2.833, 11.341, 13.407], [1.475, 8.236, 12.516], [3.888, 4.679, 7.398], [0.632, 3.659, 7.364]], "Se": [[9.182, 10.019, 2.477], [12.618, 6.822, 6.863], [11.179, 7.986, 0.241], [2.449, 10.843, 3.64], [10.588, 1.691, 11.0], [10.145, 8.67, 9.794], [8.039, 9.814, 12.755], [0.523, 9.563, 8.961], [0.47, 2.673, 12.099], [2.056, 0.514, 1.87], [13.701, 0.249, 8.795], [3.588, 4.347, 12.583], [7.73, 6.305, 11.897], [2.382, 7.853, 5.781], [9.433, 5.722, 5.45], [9.977, 9.131, 5.907], [12.897, 11.392, 2.123], [6.962, 10.505, 8.866], [8.217, 13.415, 1.053], [6.499, 0.142, 7.602], [3.11, 1.53, 9.423], [12.104, 4.495, 3.442], [7.919, 3.045, 13.664], [11.191, 4.726, 13.21], [11.957, 1.166, 0.832], [2.555, 0.662, 5.604], [10.147, 4.983, 9.042], [13.114, 5.951, 10.791], [6.307, 10.726, 5.044], [3.25, 11.347, 7.432], [6.463, 3.193, 10.406], [5.034, 3.489, 2.498], [12.792, 1.018, 4.456], [7.117, 3.276, 6.38], [4.68, 0.352, 13.31], [5.871, 6.926, 4.868], [8.875, 2.433, 3.322], [7.05, 6.729, 8.468], [1.039, 5.779, 1.642], [8.326, 6.18, 1.955], [5.868, 0.503, 3.9], [13.133, 11.302, 5.86], [7.858, 13.365, 10.92], [9.586, 12.968, 4.961], [11.136, 11.742, 12.844], [10.456, 12.029, 8.47], [10.419, 1.829, 7.33]]}}, "structure_relaxed_by_dft": {"cubic_cell_side_angstrom": 13.841, "positions_angstrom": {"Ge": [[10.008, 10.104, 0.254], [5.024, 6.917, 7.453], [3.336, 6.627, 2.025], [13.328, 7.318, 2.881], [13.83, 10.024, 11.399], [4.662, 9.637, 8.103], [0.393, 2.928, 3.388], [1.565, 1.489, 7.639], [1.207, 12.216, 11.913], [3.704, 6.493, 4.471], [11.973, 2.957, 9.126], [5.903, 12.692, 9.648], [0.405, 6.654, 5.139], [0.764, 9.691, 2.563], [7.273, 5.333, 0.247], [12.086, 2.51, 12.731], [3.874, 12.606, 1.487], [8.416, 5.022, 7.488], [4.773, 10.479, 12.271], [5.469, 5.237, 10.847], [4.935, 5.107, 0.902]], "In": [[8.52, 11.26, 6.753], [0.533, 6.965, 8.736], [11.731, 9.833, 7.955], [0.805, 12.976, 3.874], [12.084, 13.652, 6.777], [0.467, 0.305, 13.666], [4.783, 12.859, 5.881], [2.979, 12.676, 9.863], [7.422, 4.618, 4.004], [5.269, 2.484, 8.173], [1.331, 5.295, 12.429], [6.24, 1.429, 1.214], [10.676, 3.297, 5.173], [10.239, 3.942, 1.644], [8.985, 3.904, 11.215], [7.598, 12.382, 3.39], [11.142, 10.986, 4.181], [6.686, 12.279, 13.1], [9.401, 11.141, 10.911], [11.859, 8.239, 11.615]], "P": [[3.089, 7.953, 11.37], [3.587, 9.837, 10.329], [4.726, 8.182, 12.943], [1.2, 4.32, 5.364], [2.074, 4.818, 8.639], [3.378, 4.281, 5.285], [3.9, 8.688, 1.045], [1.991, 9.555, 0.402], [2.823, 11.392, 13.432], [1.281, 8.343, 12.563], [3.869, 4.637, 7.403], [0.647, 3.71, 7.406]], "Se": [[9.231, 10.114, 2.503], [12.614, 6.901, 6.819], [11.271, 8.1, 0.273], [2.559, 10.963, 3.585], [10.619, 1.702, 10.993], [10.06, 8.76, 9.841], [7.967, 9.806, 12.922], [0.455, 9.659, 8.97], [0.493, 2.481, 12.031], [2.115, 0.526, 1.886], [13.781, 0.205, 8.75], [4.141, 4.087, 12.815], [7.615, 6.244, 11.925], [2.342, 7.955, 5.773], [9.54, 5.725, 5.52], [10.049, 9.225, 5.995], [13.002, 11.468, 2.118], [6.912, 10.567, 8.953], [8.213, 13.478, 1.071], [6.474, 0.123, 7.638], [3.095, 1.545, 9.509], [12.248, 4.542, 3.432], [8.003, 3.076, 13.706], [11.285, 4.705, 13.219], [11.976, 1.171, 0.804], [2.575, 0.825, 5.593], [10.237, 4.989, 9.101], [12.892, 6.011, 10.675], [6.373, 10.772, 5.134], [3.109, 11.544, 7.428], [6.523, 3.003, 10.429], [5.243, 3.476, 2.627], [12.861, 1.078, 4.444], [7.154, 3.306, 6.394], [4.684, 0.339, 13.273], [5.94, 6.967, 5.073], [9.007, 2.409, 3.35], [7.192, 6.712, 8.559], [1.13, 5.802, 1.685], [8.592, 6.164, 2.039], [5.7, 0.376, 3.796], [13.21, 11.408, 5.855], [7.826, 13.391, 10.984], [9.63, 13.055, 5.005], [11.034, 11.844, 12.87], [10.492, 12.173, 8.562], [10.495, 1.891, 7.357]]}}, "run_times": ["melt and quench on a learned NEP in LAMMPS, and an anneal on PET-MAD-S 1.6, 6 runs (100 atoms): 1,183 to 1,286 s each on 4 vCPUs (AMD EPYC).", "r²SCAN+rVV10 relaxation in VASP, 6 runs (100 atoms): 559 to 1,571 s each on 16 vCPUs (AMD EPYC, Intel Xeon).", "r²SCAN response to a field in VASP, 4 runs (100 atoms): 980 to 2,295 s each on 16 vCPUs (AMD EPYC, Intel Xeon).", "r²SCAN+rVV10 force constants in VASP, 3 runs (100 atoms): 618 to 935 s each on 16 vCPUs (AMD EPYC, Intel Xeon).", "r²SCAN+rVV10 elastic constants in VASP, 6 runs (100 atoms): 713 to 1,368 s each on 16 vCPUs (AMD EPYC, Intel Xeon).", "HSE06 levels in VASP, 4 runs (100 atoms): 134 to 216 s each on 16 vCPUs (AMD EPYC).", "r²SCAN optical spectrum in VASP, 4 runs (100 atoms): 541 to 644 s each on 16 vCPUs (AMD EPYC).", "r²SCAN+rVV10 force constants in VASP, with no result: 341 s on 16 vCPUs (AMD EPYC)."]}